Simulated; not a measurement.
{"formula": "Sn4Bi2Sb", "space_group": "R-3m", "property": "Mössbauer parameters", "of": {"nucleus": "119Sn"}, "method": {"name": "r²SCAN+rVV10", "program": "dft", "known_error": "In our tests its isomer shifts missed 27 measured ones by 0.12 mm/s on average, and its splittings were typically a quarter off, and too large for tin(II)."}, "notes": ["The parameters are for atoms at rest. Velocities are for the γ ray of 23.87 keV. The splitting has the sign of eQVzz, for the excited level's tabulated quadrupole moment Q of −132 mb (Stone, IAEA, INDC(NDS)-0833, 2021). A site's number counts its element's sites in the structure's order.", "The isomer shift is against CaSnO₃ or SnO₂, from the density at the nucleus by a straight line that is fitted to the measured shifts of 27 sites. How well it ranks similar crystals hasn't been tested.", "Spin–orbit coupling is left out, which can move the gradients at and beside Sn, Bi and Sb. In our tests it moved some heavy elements' by next to nothing, and Bi's in Bi₂Se₃ by over half."], "caution": "Some of these results are doubtful; see the notes after them.", "values": {"sites": {"Sn1": {"isomer_shift_mm_per_s": 2.52, "quadrupole_splitting_mm_per_s": 0.13, "Vzz_1e21_V_per_m2": -1.54, "asymmetry": 0, "Vzz_axis": "along c"}, "Sn2": {"isomer_shift_mm_per_s": 2.82, "quadrupole_splitting_mm_per_s": null}}, "mean_isomer_shift_mm_per_s": 2.67}, "structure": {"cell": {"a": 4.39, "c": 37.988}, "sites": [["Sn", "6c", 0, 0, 0.142], ["Sn", "6c", 0, 0, 0.2888], ["Bi", "6c", 0, 0, 0.4307], ["Sb", "3a", 0, 0, 0]], "relaxed_in": "r²SCAN+rVV10", "starting_structure": "a calculated one from the Open Quantum Materials Database"}, "ground_state": {"method": "r²SCAN+rVV10", "program": "dft", "energy_above_hull_meV_per_atom": 53, "magnetic_order": "none"}, "notes_on_the_results": {"notes": ["At Sn2 the calculation gives a quadrupole splitting of 0.00 mm/s, from Vzz = −0.025 along c and η = 0 (a coarser mesh of k-points changes it by 0.01 mm/s), with Vzz in 10²¹ V/m². The mesh changes the quadrupole splitting by more than its size, so it isn't given as a value.", "By Löwdin's projections, Sn1's valence shell holds 1.58 s and 2.42 p electrons, of which the p orbital along the axis of Vzz holds 0.82 electrons, and the two across it 0.80 each on average; Sn2's valence shell holds 1.69 s and 2.25 p electrons, of which the p orbital along the axis of Vzz holds 0.75 electrons, and the two across it 0.75 each on average. These counts move charge from anions to cations, so they compare only between sites with like neighbours, and to about 0.03 electron. In our tests an imbalance of under 0.2 electron followed the gradient poorly. In a few test crystals an s electron was worth about +3.6 mm/s of shift, and a p electron −0.4."]}, "run_times": {"this_property": ["r²SCAN+rVV10 single point with electric field gradients, 2 runs (7 atoms): 8 s (1,024 k-points) and 14 s (2,000 k-points) on 16 vCPUs (AMD EPYC).", "r²SCAN+rVV10 single point (7 atoms, 432 k-points): 18 s on 4 vCPUs (AMD EPYC).", "Together these used 7.1 vCPU-minutes."]}}